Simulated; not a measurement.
{"material": "amorphous Fe₇₆P₁₅B₉", "nominal_atomic_percent": {"B": 9.0, "Fe": 76.0, "P": 15.0}, "how_its_cells_were_made": "The learned potential PET-OMat-S 1.0 cooled 4 melts of about 100 atoms (starting temperature 2400 to 2600 K) at 66 to 70 K/ps, with its pressure corrected to DFT's, to 45% of their starting temperature, and then to 300 K in a few ps. VASP, in r²SCAN at one k-point, with collinear spin from a ferromagnetic start, then relaxed each glass's atoms and volume at 0 K. So fast a quench leaves more disorder than a real glass has, and the composition may really crystallise or unmix.", "cell": "Number 3 of 4. One cell's values scatter about the glass's.", "atoms_in_the_cell": {"B": 9, "Fe": 76, "P": 15}, "structure": {"method": "A learned potential's quench, relaxed in r²SCAN by VASP.", "cubic_cell_side_angstrom": 10.419, "positions_angstrom": {"B": [[5.78, 6.05, 8.66], [3.83, 6.34, 3.57], [7.72, 2.69, 3.91], [6.19, 1.89, 4.3], [9.62, 8.05, 8.19], [7.2, 8.14, 0.15], [9.74, 4.53, 3.08], [6.79, 8.25, 3.46], [2.74, 5.11, 4.34]], "Fe": [[6.79, 8.82, 5.89], [7.38, 6.54, 4.46], [1.99, 6.29, 2.69], [5.72, 8.44, 1.64], [2.52, 4.72, 0.51], [8.73, 8.87, 4.14], [3.56, 2.81, 9.52], [9.29, 7.48, 10.4], [7.93, 9.55, 1.59], [6.16, 10.01, 10.13], [2.16, 3.06, 4.51], [6.81, 3.01, 6.14], [9.36, 2.85, 1.67], [6.63, 6.09, 0.29], [9.34, 5.11, 0.78], [2.5, 7.11, 5.09], [0.64, 5.17, 4.66], [6.88, 5.73, 6.72], [10.22, 0.62, 0.54], [5.97, 3.89, 3.75], [2.79, 2.37, 7.05], [9.11, 2.01, 6.72], [4.91, 5.55, 5.19], [8.67, 0.94, 2.93], [9.97, 6.55, 2.72], [4.32, 0.54, 8.44], [7.79, 0.78, 5.2], [9.24, 3.19, 9.39], [4.97, 7.94, 4.51], [3.59, 5.93, 9.03], [7.77, 4.65, 2.56], [3.82, 4.34, 2.83], [5.74, 6.23, 2.81], [2.78, 5.0, 6.42], [1.21, 3.96, 2.51], [7.87, 7.16, 2.03], [1.04, 7.4, 9.09], [1.05, 2.77, 0.36], [0.4, 4.01, 6.91], [6.45, 2.02, 2.02], [9.89, 2.71, 4.12], [8.55, 4.48, 4.97], [6.23, 10.24, 3.5], [4.09, 6.4, 1.14], [4.44, 3.13, 5.43], [3.4, 8.19, 2.72], [0.58, 5.04, 9.45], [5.25, 0.59, 5.75], [3.61, 9.13, 6.33], [2.41, 0.62, 5.35], [7.32, 7.71, 8.34], [1.49, 9.09, 3.91], [3.07, 8.76, 8.83], [0.9, 8.88, 6.61], [0.48, 6.41, 6.86], [7.0, 0.58, 7.76], [4.83, 7.1, 7.1], [7.93, 1.27, 0.19], [8.79, 7.37, 6.29], [1.17, 1.36, 2.65], [6.13, 2.44, 9.44], [9.06, 5.97, 8.49], [7.13, 4.59, 8.93], [0.46, 9.73, 8.91], [5.12, 4.1, 0.8], [1.39, 8.8, 1.01], [5.2, 7.73, 9.66], [10.26, 0.25, 4.86], [3.17, 2.41, 1.6], [0.9, 1.98, 8.58], [4.19, 1.67, 3.62], [8.49, 9.49, 9.49], [8.99, 9.73, 6.94], [4.86, 4.4, 7.7], [2.38, 0.46, 10.34], [4.12, 0.02, 1.89]], "P": [[9.26, 0.98, 8.68], [5.12, 2.2, 7.43], [0.12, 7.41, 4.77], [5.48, 9.21, 7.86], [2.56, 7.16, 7.36], [2.25, 4.11, 8.42], [8.55, 4.14, 7.24], [10.21, 9.73, 2.47], [0.75, 2.0, 5.95], [3.82, 9.88, 4.1], [7.47, 3.63, 0.51], [4.66, 1.26, 0.2], [0.88, 6.45, 0.78], [2.23, 0.2, 7.75], [3.65, 8.72, 0.55]]}}, "density": {"method": "The volume that VASP's r²SCAN gave after the learned potential's quench.", "known_error": "Against 31 measured amorphous metals it was 3% high on average, and its root-mean-square error in a change was 9%.", "g_per_cm3": 7.06}}